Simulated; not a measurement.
{"formula": "Zr2Pt2Ga", "space_group": "C2/c", "property": "Bader charges", "method": {"name": "r²SCAN, with Bader's analysis of the density", "program": "our DFT code", "known_error": "In our tests on over 100 crystals, our DFT code's and VASP's mean charges of an element differed by 0.01 e in the median, and by about 0.3 e at most, in perchlorates, where our DFT code's match a calculation with all the electrons."}, "notes": ["A Bader charge is not an oxidation state: in a salt it's usually smaller, and in an alloy it also counts how the atoms share the space.", "Our own script averages the atoms' charges, and gives any maximum of the density on a bond between two like atoms of a non-metal or metalloid to those atoms.", "Electrons between the atoms, as in an electride, count as an atom's unless the density has a maximum there.", "The values leave out spin–orbit coupling."], "structure": {"cell": {"a": 9.385, "b": 5.665, "c": 7.104, "beta": 108.04}, "sites": [["Zr", "8f", 0.1609, 0.1182, 0.1503], ["Pt", "8f", 0.1228, 0.3783, 0.4793], ["Ga", "4e", 0, 0.7315, 0.25]], "relaxed_in": "r²SCAN", "starting_structure": "a calculated one from the Alexandria database"}, "values": {"mean_charges_e": {"Zr": 1.66, "Pt": -1.49, "Ga": -0.35}, "mean_basin_volumes_Å3": {"Zr": 14.1, "Pt": 22.5, "Ga": 16.6}}, "ground_state": {"method": "r²SCAN", "program": "our DFT code", "energy_above_hull_meV_per_atom": 112, "magnetic_order": "none"}, "run_times": {"this_property": ["Our DFT code, r²SCAN single point with Bader charges (10 atoms, 567 k-points): 40 s on 16 vCPUs (Intel Xeon)."]}}